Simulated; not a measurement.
{"formula": "Ca2Au6In3", "space_group": "Cmmm", "property": "Mössbauer parameters", "of": {"nucleus": "197Au"}, "method": {"name": "r²SCAN", "program": "dft", "known_error": "Those of linear gold(I) were 11 to 38% too small, and those of square-planar gold(III) up to 1.9 mm/s off, most of all where the measured one is near zero."}, "notes": ["Spin–orbit coupling is left out, which can move the gradients at and beside Au and In. In our tests it moved some heavy elements' by next to nothing, and Bi's in Bi₂Se₃ by over half.", "Where the asymmetry is near 1, the signs and Vzz's axis say little.", "The line was fitted to shifts from −1.47 to +2.45 mm/s, so one outside that range may be further off."], "caution": "Some of these results are doubtful; see the notes after them.", "structure": {"cell": {"a": 9.431, "b": 13.297, "c": 3.967}, "sites": [["Ca", "4g", 0.1981, 0, 0], ["Au", "4j", 0, 0.1095, 0.5], ["Au", "8q", 0.1971, 0.3445, 0.5], ["In", "2c", 0.5, 0, 0.5], ["In", "4i", 0, 0.2654, 0]], "relaxed_in": "r²SCAN", "starting_structure": "a calculated one from the Alexandria database"}, "values": {"sites": {"Au1": {"isomer_shift_mm_per_s": null, "quadrupole_splitting_mm_per_s": 1.55, "Vzz_1e21_V_per_m2": 14.6, "asymmetry": 0.01, "Vzz_axis": "along c"}, "Au2": {"isomer_shift_mm_per_s": null, "quadrupole_splitting_mm_per_s": 1.89, "Vzz_1e21_V_per_m2": 15.7, "asymmetry": 0.93, "Vzz_axis": "along c"}}}, "ground_state": {"method": "r²SCAN", "program": "dft", "energy_above_hull_meV_per_atom": 109, "magnetic_order": "none"}, "notes_on_the_results": {"notes": ["The parameters are for atoms at rest. Velocities are for the γ ray of 77.3 keV. The splitting has the sign of eQVzz, for the ground level's tabulated quadrupole moment Q of +547 mb (Stone, IAEA, INDC(NDS)-0833, 2021). A site's number counts its element's sites in the structure's order.", "At Au1 the isomer shift comes out as +4.32 mm/s.", "At Au1, a coarser mesh of k-points changes the quadrupole splitting by 0.09 mm/s.", "At Au2 the isomer shift comes out as +4.70 mm/s.", "By Löwdin's projections in the DFT code, Au1's d orbitals hold 9.69 electrons, and dxy + dx²−y² − (dxz + dyz)/2 − dz² is +0.01, with z along the axis of Vzz; Au2's d orbitals hold 9.69 electrons, and dxy + dx²−y² − (dxz + dyz)/2 − dz² is −0.02, with z along the axis of Vzz. These counts move charge from anions to cations, so they compare only between sites with like neighbours, and to about 0.03 electron. A positive imbalance makes Vzz more positive, but uneven p orbitals, which aren't counted, often outweigh it.", "The isomer shift is against a source in Pt, from the density at the nucleus by a straight line that is fitted to the measured shifts of 12 sites. It misses those by nearly a fifth of their range, so the shift isn't given as a value."]}, "run_times": {"this_property": ["r²SCAN single point with electric field gradients (11 atoms, 784 k-points): 42 s on 4 vCPUs (Intel Xeon).", "r²SCAN single point with electric field gradients on a coarser k-mesh as a check (11 atoms, 360 k-points): 36 s on 4 vCPUs (Intel Xeon).", "r²SCAN single point (11 atoms, 360 k-points): 1.8 min on 4 vCPUs (Intel Xeon).", "Together these used 12 vCPU-minutes."]}}